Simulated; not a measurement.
{"formula": "NaBiMgCl6", "space_group": "P-31c", "property": "Bader charges", "method": {"name": "r²SCAN+rVV10, with Bader's analysis of the density", "program": "our DFT code", "known_error": "In our tests on over 100 crystals, our DFT code's and VASP's mean charges of an element differed by 0.01 e in the median, and by about 0.3 e at most, in perchlorates, where our DFT code's match a calculation with all the electrons."}, "notes": ["A Bader charge is not an oxidation state: in a salt it's usually smaller, and in an alloy it also counts how the atoms share the space.", "Our own script averages the atoms' charges, and gives any maximum of the density on a bond between two like atoms of a non-metal or metalloid to those atoms.", "The values leave out spin–orbit coupling.", "The remaining notes are on the crystal's structure and ground state.", "Without spin–orbit coupling, the gap in r²SCAN+rVV10 of a compound of Pb, Bi or Po can be far wider than the real one, as it is in PbTe and Bi₂Te₃.", "With spin–orbit coupling a gap in r²SCAN+rVV10 is usually too narrow, so it needn't be nearer the real one than the gap without."], "structure": {"cell": {"a": 6.669, "c": 11.983}, "sites": [["Na", "2b", 0, 0, 0], ["Bi", "2c", "1/3", "2/3", 0.25], ["Mg", "2d", "2/3", "1/3", 0.25], ["Cl", "12i", 0.0247, 0.3635, 0.6285]], "relaxed_in": "r²SCAN+rVV10", "starting_structure": "a calculated one from the Alexandria database"}, "values": {"mean_charges_e": {"Na": 0.89, "Bi": 1.77, "Mg": 1.74, "Cl": -0.73}, "mean_basin_volumes_Å3": {"Na": 9.5, "Bi": 20.3, "Mg": 5.5, "Cl": 32.4}}, "ground_state": {"method": "r²SCAN+rVV10", "program": "our DFT code", "energy_above_hull_meV_per_atom": 1, "magnetic_order": "none"}, "run_times": {"this_property": ["Our DFT code, r²SCAN+rVV10 single point with Bader charges (18 atoms, 144 k-points): 19 s on 16 vCPUs (Intel Xeon)."]}}